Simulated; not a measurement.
{"formula": "Fr2DyAgCl6", "space_group": "Fm-3m", "property": "relaxed structure and formation energy", "method": {"name": "r²SCAN+rVV10", "program": "our DFT code", "known_error": "On compounds with a large volume per atom in our tests, it missed measured formation enthalpies by 0.06 eV per atom and volumes by 1.7% on average."}, "notes": ["DFT took every step of the relaxation. No distortion of lower symmetry was looked for, except any that an order of spins or orbitals brings, so the crystal may be unstable against one.", "The values with spin–orbit coupling rest on a further run, with no atom moved. All the others leave it out.", "The hull is built from a list of measured and predicted phases of these elements, in the same method. Most of those were relaxed by a learned potential and then loosely by DFT, which in a few left the potential's cell as it was.", "Our list of phases has no other structure of this formula, so none was compared.", "Nearly all the compounds of Fr from which the hull is built are copies of like elements' compounds, so a missing competing phase is likelier than usual.", "Dy is calculated as trivalent, with its 4f electrons held in the core, so their moment and levels are left out. Its PAW file is pslibrary's, regenerated with an added f projector that was set by agreement with VASP.", "Holding 4f in the core leaves false steps in formation energy from one lanthanide to the next. The energy above the hull mostly cancels these steps. A frozen 4f shell overstates the lanthanides' contraction. In our r²SCAN tests against measured cells, insulators' volumes were typically 2% too large with Pr or Nd and 1 to 2% too small with Dy to Tm, against 0.5% too large with Y, La or Lu.", "Francium has no stable isotope, so this crystal is radioactive.", "r²SCAN+rVV10 puts Cu's and Ag's filled d levels too high, so such a compound's gap is typically 1 to 2 eV too narrow, and can close.", "Its values with spin–orbit coupling are our DFT code's without it, plus the changes that VASP finds in r²SCAN, since our DFT code can't add it with our PAW files that hold 4f electrons in the core."], "structure": {"cell": {"a": 10.666}, "sites": [["Fr", "8c", 0.25, 0.25, 0.25], ["Ag", "4a", 0, 0, 0], ["Dy", "4b", 0.5, 0.5, 0.5], ["Cl", "24e", 0.2545, 0, 0]], "relaxed_in": "r²SCAN+rVV10", "before_relaxation": {"source": "a guess, made by putting other elements into another crystal's structure, with its cell estimated from like compounds, by learned potentials and a fit to DFT's volumes", "space_group": "Fm-3m", "cell": {"a": 10.852}, "sites": [["Fr", "8c", 0.25, 0.25, 0.25], ["Ag", "4a", 0, 0, 0], ["Dy", "4b", 0.5, 0.5, 0.5], ["Cl", "24e", 0.2566, 0, 0]]}}, "values": {"formation_energy_eV_per_atom": -2.217, "energy_above_hull_meV_per_atom": 0, "band_gap_eV": 4.27, "gap_is_direct": false, "least_direct_gap_eV": 4.73, "density_g_per_cm3": 5.09, "volume_Å3_per_atom": 30.34, "magnetic_order_without_4f_moments": "none", "formation_energy_with_spin_orbit_eV_per_atom": -2.212, "band_gap_with_spin_orbit_eV": 4.21, "least_direct_gap_with_spin_orbit_eV": 4.62, "dimensions_of_bonding": 3, "is_polar": false, "nearest_neighbours_Å": {"Dy–Cl": 2.62, "Ag–Cl": 2.71, "Fr–Cl": 3.77}, "neighbours": {"Fr": "12 Cl at 3.77 Å [FrCl₁₂ cuboctahedron]", "Ag": "6 Cl at 2.71 Å [AgCl₆ octahedron]", "Dy": "6 Cl at 2.62 Å [DyCl₆ octahedron]", "Cl": "1 Dy at 2.62 Å, 1 Ag at 2.71 Å and 4 Fr at 3.77 Å"}, "lowest_mixture_of_other_formulas": [{"formula": "Fr2DyCl5", "space_group": "Pnma", "share_of_atoms": 0.8, "formation_energy_eV_per_atom": -2.576, "structure_is_by_analogy": true}, {"formula": "AgCl", "space_group": "Fm-3m", "share_of_atoms": 0.2, "formation_energy_eV_per_atom": -0.673, "structure_is_from": "the Materials Project"}], "energy_above_that_mixture_meV_per_atom": -22}, "notes_on_the_results": {"notes": ["Through its 6 Cl, Ag shares corners with 6 Dy. Through its 6 Cl, Dy shares corners with 6 Ag. That count leaves out Fr.", "The formation energy is relative to bcc Fr (a calculated form, as the solid has never been made), fcc Ag, hcp Dy (taken without spin, though weak 5d moments would lower that metal by about 20 meV per atom in r²SCAN with 4f frozen) and Cl₂ molecules.", "The relaxed crystal is itself among the listed phases, one built by analogy with a form of Cs₂AgYCl₆.", "No moments survive from a start with parallel spins.", "The band gap is indirect, from L to Γ. The least direct gap lies at L.", "In VASP's r²SCAN, the gap with spin–orbit coupling is 4.28 eV, against 4.33 eV without it."]}, "run_times": {"relaxation_and_ground_state": ["Our DFT code, r²SCAN+rVV10 single point, 2 runs (10 atoms): 20 s (5×5×5 k-mesh) and 37 s (3×3×3 k-mesh, spin-polarised) on 4 vCPUs (Intel Xeon).", "Our DFT code, r²SCAN+rVV10 relaxation (10 atoms, 3×3×3 k-mesh, 5 steps): 59 s on 4 vCPUs (Intel Xeon).", "Our DFT code, r²SCAN+rVV10 single point with band energies, 2 runs (10 atoms, 3×3×3 k-mesh): 15 s (bands at 5 k-points) and 16 s (bands at 21 k-points) on 4 vCPUs (Intel Xeon)."]}}